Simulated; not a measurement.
{"formula": "CoV2F9", "space_group": "C2", "property": "orbital make-up of the electronic states", "method": {"name": "r²SCAN+U (U = 2.3 eV on Co and 1 eV on V), with Löwdin's projections of the states", "program": "our DFT code", "known_error": "In our tests on eleven compounds of Cr to Ni, VASP's U, which acts on other orbitals than our DFT code's, gave the d states 1 to 9 points more of the valence edge, in one made the lowest empty state another band's, and moved the d states' centre up by up to 0.4 eV and the anion's p down by up to 0.6 in the five where those were compared, while another choice of orbitals often changes a share by 10 to 60% of itself."}, "notes": ["Our DFT code projects the states on free atoms' orbitals, made orthogonal by Löwdin's method, and our own script averages over energy, so counts and shares are approximate.", "A shell's centre is the mean energy of the middle 80% of its filled states, over all its element's atoms, and its marks are the means around their 10% and 90% points. Its count includes its share of the bonds, so a formally empty shell has one too.", "What a shell has below the lowest energy that is counted, as in the 2s bands of N, O and F, is left out, so its count can be short.", "Energies are from the Fermi level, and states are counted down to −12 eV. A shell may have gaps between its marks, so its centre is a mean and needn't be a level. Weight in a distant band can pull a mark far out, and the centre too.", "The U lowers the filled states of the shell that it acts on and raises the empty ones, so these figures depend on its size.", "Densities of states are of both spins, and are converged to about 5%, except beside narrow peaks and in dips. Those at the Fermi level are averaged over about 0.1 eV, so beside a steep edge they take in its tail.", "The rest of the states lies in shells that aren't named, such as most elements' outer s, or in no orbital, as between the atoms. Most metals' empty p shells aren't projected on, so their neighbours' counts and shares take in part of that weight.", "The remaining notes are on the crystal's structure and ground state.", "r²SCAN+U can choose the wrong magnetic order, or give one to a crystal that really has none.", "With a U, an order of the d orbitals can distort a crystal far more than it really does."], "caution": "The crystal's structure or ground state is in some doubt; see the notes after the results.", "values": {"filled_shells": {"Co 3d": {"electrons_per_atom": 7.1, "centre_eV": -3.04, "lower_mark_eV": -6.4, "upper_mark_eV": -1.0}, "V 3d": {"electrons_per_atom": 2.8, "centre_eV": -3.75, "lower_mark_eV": -7.3, "upper_mark_eV": -0.4}, "F 2p": {"electrons_per_atom": 5.6, "centre_eV": -5.12, "lower_mark_eV": -7.0, "upper_mark_eV": -3.5}}, "states_at_the_fermi_level_per_eV_per_atom": 0.16, "mean_states_per_eV_per_atom_in_ranges_from_the_fermi_level": {"−1.5 to 0 eV": 0.28, "−0.3 to 0 eV": 0.16, "0 to 0.3 eV": 0.28, "0 to 1.5 eV": 0.17}, "shares_at_the_fermi_level_percent": {"V 3d": 77, "F 2p": 21, "the rest": 2}, "states_at_the_fermi_level_per_eV_per_atom_of_its_element": {"Co 3d": 0.002, "V 3d": 0.75, "F 2p": 0.045}}, "structure": {"cell": {"a": 9.477, "b": 5.459, "c": 6.663, "beta": 90.05}, "sites": [["Co", "2a", 0, 0, 0], ["V", "4c", 0.1674, 0.4992, 0.3323], ["F", "2b", 0, 0.4885, 0.5], ["F", "4c", 0.0861, 0.7514, 0.1812], ["F", "4c", 0.0875, 0.2686, 0.1719], ["F", "4c", 0.1715, 0.0106, 0.8223], ["F", "4c", 0.2456, 0.7337, 0.5082]], "relaxed_in": "r²SCAN+U (U = 2.3 eV on Co and 1 eV on V)", "starting_structure": "a calculated one, made by putting other elements into a structure from the Materials Project or the Crystallography Open Database and relaxing it with the learned potential PET-OMat"}, "ground_state": {"method": "r²SCAN+U", "program": "our DFT code", "energy_above_hull_meV_per_atom": 31, "magnetic_order": "ferromagnetic"}, "notes_on_the_results": {"notes": ["Within 1.5 eV of the Fermi level the density of states, per eV and atom and averaged over about 0.1 eV, is highest (0.91) at +1.00 eV. It stays above half of that from +0.93 to +1.08 eV. Within 1.5 eV of the Fermi level it is lowest (0.000) at the upper end of that range.", "The remaining notes are on the crystal's structure and ground state.", "The crystal's relaxation began in space group P-3m1 with 12 atoms in the primitive cell, and didn't keep that symmetry.", "The electrons with a U may settle in several states, and this is the lowest that a search found in this cell.", "The ground state's Fermi level lies about 0.3 eV below a gap of about 0.7 eV, with 1 hole between them for every 12 atoms.", "The crystal comes out as a metal with its U, which suits insulators: a U favours moments, and an order of charges or orbitals that would open a gap can be missed."]}, "run_times": {"this_property": ["Our DFT code, r²SCAN+U single point with density of states (12 atoms, 384 k-points, 1,960-point k-mesh for the density of states, spin-polarised): 2.4 min on 16 vCPUs (AMD EPYC)."]}}